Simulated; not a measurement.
{"formula": "NaSb", "space_group": "P2_1/c", "property": "the gap's shift by zero-point motion and by warming, and its slope", "method": {"name": "the gap with temperature, starting from the crystal as relaxed in r²SCAN+rVV10", "program": "VASP 6.6.1; our DFT code; the learned potential PET-OMAD", "settings": {"functional": "r2SCAN"}, "run_in": "r²SCAN", "in_general": "Second-order perturbation theory (Allen, Heine and Cardona, non-adiabatic) shifts the ground state's band edges by PBEsol's or r²SCAN's harmonic phonons, corrected for long polar waves. Thermal expansion comes from a learned potential, which relaxes the crystal itself, and its effect from the ground state's method. Anharmonicity, spin–orbit coupling and excitons are omitted. PBE's zero-point shifts mostly lie within 25% of measured ones (Miglio and others, 2020), and slopes are usually too gentle. A run that names no functional takes r²SCAN where the tool allows that for the crystal, and otherwise PBEsol. In our tests on 15 crystals, r²SCAN's zero-point shifts were 40% over measured ones at the median. PBEsol's shifts are ABINIT's or Quantum ESPRESSO 7.5's, with our own pseudopotentials. r²SCAN's are VASP's, from displaced supercells. Our scripts join the sums and work out α, the expansion, supercells' force constants and, outside ABINIT, the longest waves."}, "caution": "Some of these results are doubtful; see the notes after them.", "values": {"zero-point_shift_of_the_gap_with_r²SCAN's_phonons_in_meV": null, "shift_of_the_gap_at_300_K_from_the_static_crystal's_with_r²SCAN's_phonons_in_meV": null, "change_of_the_gap_with_temperature_near_300_K_with_r²SCAN's_phonons_in_meV/K": null, "change_of_the_gap_with_temperature_near_300_K_at_a_fixed_lattice_with_r²SCAN's_phonons_in_meV/K": null, "zero-point_shift_of_the_gap_at_a_fixed_lattice_with_r²SCAN's_phonons_in_meV": null, "shift_of_the_gap_at_300_K_at_a_fixed_lattice_with_r²SCAN's_phonons_in_meV": null, "band_gap_at_300_K_with_r²SCAN's_phonons_in_eV": null, "Fröhlich_coupling_α_of_the_more_strongly_coupled_carrier_with_r²SCAN's_phonons": null}, "structure": {"cell": {"a": 6.731, "b": 6.299, "c": 12.37, "beta": 117.12}, "sites": [["Na", "4e", 0.23, 0.0999, 0.3263], ["Na", "4e", 0.233, 0.6625, 0.5404], ["Sb", "4e", 0.2911, 0.1617, 0.6036], ["Sb", "4e", 0.3049, 0.598, 0.2966]], "relaxed_in": "r²SCAN+rVV10", "starting_structure": "a measured one from the Crystallography Open Database"}, "notes_on_the_results": {"notes": ["The gap with temperature, by the non-adiabatic theory of Allen, Heine and Cardona in VASP, with r²SCAN's electrons and harmonic phonons in the ground state's own cell: not settled. In r²SCAN a phonon branch is imaginary or nearly so between the wave vectors that were calculated. Either the crystal is close to a distortion or the interpolation fails, and harmonic averages can't be trusted. What was calculated follows, but may be far off, and counts as no value. Between the ground state's band edges this calculation has a gap of 0.70 eV.", "At a fixed lattice, zero-point motion moves the valence edge (at a point near k = (0.45, 0.39, 0.03)) by +19 meV and the conduction edge (at a point near k = (0.26, 0, −0.06)) by −22, and so the gap by −40. At 300 K these are +53, −67 and −121 meV.", "For comparison, the long-range field of polar phonons alone would bind a hole by 12 meV (α = 0.68, with ⟨√m⟩² = 0.84 electron masses), and an electron by 7 meV (α = 0.41, with ⟨√m⟩² = 0.33 electron masses). That is Fröhlich's αħω, with ε∞ = 10.8, ε₀ = 14.9 and a mean polar phonon of 18 meV. The Born charges and ε∞ are by perturbation theory in our DFT code, with r²SCAN.", "The phonons' mean energy is 14 meV. The atoms' root mean square displacements along one axis at 0 and 300 K are, in pm: Na 7.9 and 17.6; Sb 4.5 and 14.2.", "The thermal expansion is left out, since in the learned potential PET-OMAD, which relaxes the structure in place of DFT, some modes change so steeply with strain that the approximation fails by 300 K, as it does near a soft mode or in a very anharmonic crystal. Taken at face value it gives a mean linear coefficient of 71.3 × 10⁻⁶/K.", "Without the expansion there are no totals. At a fixed lattice, the gap changes by −0.336 meV/K near 300 K. None of these shifts is settled.", "The phonons were calculated in one supercell, of 64 atoms and with one wave vector for its electrons, and interpolated to a mesh of 14×12×6, with a correction for longer polar waves. Halving that mesh moves the shifts at 0 and 300 K by 8 and 0 meV, and the slope by 0.04 meV/K. The valence edge's shift was taken 0.07 Å⁻¹ from it, at the nearest point that the sums' meshes hold, which makes it less sure. The conduction edge's shift was taken 0.05 Å⁻¹ from it, at the nearest point that the sums' meshes hold, which makes it less sure. Some phonons come out imaginary or next to zero from the interpolation, and the imaginary ones are left out. Spin–orbit coupling is left out, which with Sb can change an edge and its shift.", "A second run, in a wider supercell, could outlast the 20 hours that a run is given here."]}, "run_times": {"this_calculation": ["Our DFT code, r²SCAN single point (16 atoms, 48 k-points): 44 s on 4 vCPUs (AMD EPYC).", "Our DFT code, r²SCAN DFPT permittivity and Born charges with their ground state (16 atoms, 48 k-points, further k-points of its own for the field's response): 2.0 min on 16 vCPUs (Intel Xeon).", "The learned potential PET-OMAD, relaxation, and quasi-harmonic phonons in supercells (16-atom unit cell): 72 s on 16 vCPUs (AMD EPYC).", "Our DFT code, r²SCAN+rVV10 single point with band energies, 5 runs (16 atoms, 48 k-points): from 5 s (bands at 10 k-points) to 11 s (bands at 1 k-point) on 16 vCPUs, summing to 32 s."]}}